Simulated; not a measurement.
{"formula": "AcAgHg2F8", "space_group": "I-4m2", "property": "spin–orbit splittings at the band edges", "method": {"name": "r²SCAN with spin–orbit coupling", "program": "dft", "known_error": "In our tests on 11 semiconductors with no atom heavier than tellurium, r²SCAN's split-off energies were typically 5% under the measured ones (in Carrier and Wei, arXiv:cond-mat/0403409), while its gaps are usually too narrow, and its spin splittings have had only one test against measurement (Sakano et al., arXiv:1205.3005)."}, "notes": ["The bands, and so the gap, were made self-consistent with spin–orbit coupling, with no atom moved.", "Coordinates of k are in the reciprocal axes of the conventional cell.", "The remaining notes are on the crystal's structure and ground state.", "r²SCAN puts Cu's and Ag's filled d levels too high, so such a compound's gap is typically 1 to 2 eV too narrow, and can close.", "With spin–orbit coupling a gap in r²SCAN is usually too narrow, so it needn't be nearer the real one than the gap without."], "values": {"r²SCAN_gap_without_the_coupling_eV": 1.01, "r²SCAN_gap_with_the_coupling_eV": 0.87, "valence_top_at": "near k = (0.04, 0.02, 0.98)", "conduction_bottom_at": "Γ", "valence_split_off_energy_eV": 0.2, "valence_spin_splitting_meV": 4, "valence_spin_splitting_coefficient_α_eV_Å": "under 0.05", "conduction_spin_splitting_meV": 0, "conduction_spin_splitting_coefficient_α_eV_Å": "under 0.05"}, "structure": {"cell": {"a": 5.744, "c": 11.277}, "sites": [["Ag", "2a", 0, 0, 0], ["Hg", "2b", 0, 0, 0.5], ["Hg", "2c", 0, 0.5, 0.25], ["Ac", "2d", 0, 0.5, 0.75], ["F", "16j", 0.2352, 0.2463, 0.3733]], "relaxed_in": "r²SCAN", "starting_structure": "a calculated one from the Alexandria database"}, "ground_state": {"method": "r²SCAN", "program": "dft", "energy_above_hull_meV_per_atom": 56, "magnetic_order": "none"}, "notes_on_the_results": {"notes": ["Without the coupling, the valence edge at the zone-boundary point k = (0, 0, 1) has three levels within 111 meV. With it, the second pair of levels there lies 191 meV lower than the first, and the third 256 meV lower. That fits one threefold level which the crystal field has split, with a split-off energy of 201 meV, though the levels' orbitals weren't examined. The coupling has the reverse of its sign in p orbitals, so papers often give this energy a minus sign.", "Without the coupling, the conduction edge isn't a threefold level that lies clear of the other bands, so it gets no split-off energy.", "Spins at the valence edge: the band's two branches lie 4.4 meV apart. The edge lies 0.052 Å⁻¹ from the zone-boundary point k = (0, 0, 1), where time reversal makes them meet, and 1.1 meV higher than the band there. Near that point they have no splitting that is linear in k, or one with a coefficient under 0.05 eV Å. The fit gives about 0.043, which is too small to be resolved here.", "Spins at the conduction edge: the band's two branches lie within 1 meV of each other. Near Γ they have no splitting that is linear in k, or one with a coefficient under 0.05 eV Å."]}, "run_times": {"this_property": ["r²SCAN+SOC single point with band energies (12 atoms, 75 k-points, with a search for the band edges over many further k-points): 2.0 min on 16 vCPUs (Intel Xeon)."]}}